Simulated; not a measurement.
{"formula": "Ga2AsP", "space_group": "I-42d", "property": "point defect", "of": {"defect": "As on P's site"}, "method": {"name": "r²SCAN supercell at one k-point, searched from several starting structures in PBEsol, corrected for its size, and set against HSE06's band edges", "program": "VASP 6.6.1, with our DFT code for the band edges and the permittivity, and pydefect 0.10.1 for the correction"}, "notes": ["Charges from +2 to −2 were calculated, in a supercell of 48 atoms whose images lie 10.4 Å apart. There, at one mean-value k-point, away from Γ, VASP relaxed twelve defect structures with PBEsol, and then, with r²SCAN, the best at each charge that the defect held. A relaxation stops, often at its first step in the second functional, once it is predicted to gain under 4 meV more in the first or 8 meV in the second, and that gain is counted. One that runs out of steps may have up to 50 meV left. The size correction (after Kumagai and Oba) uses a static permittivity of 12.3 to 12.4 by axis.", "An electron that might trap itself beside it wasn't sought. Only the nearest neighbours are listed, so longer bonds may be left out.", "The remaining notes are on the crystal's structure and ground state.", "The gap in r²SCAN is typically 20 to 30% too narrow, by our tests."], "values": {"host_band_gap_eV": 2.05, "stable_charges": [0], "transition_levels": [], "formation_energy_with_fermi_level_at_valence_band_top_eV": {"0": 0.06}, "formation_energy_with_fermi_level_in_mid_gap_eV": 0.06, "growth_for_these_energies": {"favours_the_defect": "most", "chemical_potentials_from_elements_at_0_K_eV": {"As": 0.0, "P": -0.14}, "in_equilibrium_with": ["solid GaAs from the Materials Project", "solid GaP from the Materials Project"]}}, "structure": {"cell": {"a": 5.558, "c": 11.104}, "sites": [["Ga", "8d", 0.2621, 0.25, 0.125], ["As", "4a", 0, 0, 0], ["P", "4b", 0, 0, 0.5]], "relaxed_in": "r²SCAN", "starting_structure": "a calculated one from the Alexandria database"}, "ground_state": {"method": "r²SCAN", "program": "our DFT code", "energy_above_hull_meV_per_atom": 3, "magnetic_order": "none"}, "notes_on_the_results": {"notes": ["Aligned by the mean electrostatic potential, HSE06's valence-band top lies 0.20 eV below r²SCAN's, and its conduction-band bottom 0.22 eV above r²SCAN's, whose gap is 1.63 eV with the supercell's settings. Unless it is said below, a deep level stays put while those edges move, so its depth changes by that edge's shift.", "The defect is neutral at every Fermi level, with no level in the gap.", "At a charge of 0, it has 4 Ga at 2.43 Å, where P had 4 Ga at 2.37 Å.", "These energies put the crystal 3 meV per atom above its competing phases of other formulas, which is within the functional's error, so it is taken as level with them, which narrows the chemical potentials' range or fixes them.", "The remaining notes are on the crystal's structure and ground state.", "An estimate puts this formula's other structure higher. It rests on a stored DFT result in our DFT code's r²SCAN+rVV10, shifted by a fit to the scale of our DFT code's r²SCAN. Only the shift depends on a structure that a learned potential relaxed."], "on_the_method": {"known_error": "This sort of defect wasn't checked systematically, but donors' levels deeper than 0.1 eV were 0.4 eV from measured ones on average, and anion vacancies' 0.6 eV; formation energies were 0.5 eV off for Schottky and Frenkel pairs, nearly all in halides, and a like calculation of neutral oxygen vacancies was 0.8 eV off."}}, "run_times": {"this_property": ["Our DFT code, r²SCAN single point (8 atoms, 75 k-points): 8 s on 4 vCPUs (Intel Xeon).", "Our DFT code, HSE06 single point with band energies (8 atoms, 75 k-points, bands at 3 k-points): 26 s on 16 vCPUs (AMD EPYC).", "Our DFT code, r²SCAN single point with band energies (8 atoms, 147 k-points, bands at 4 k-points): 10 s on 4 vCPUs (Intel Xeon).", "Our DFT code, r²SCAN DFPT Γ-point phonons, permittivity and Born charges with their ground state (8 atoms, 5×5×5 k-mesh, 8×8×8 k-mesh for the density and further k-points of its own for the field's response): 42 s on 16 vCPUs (AMD EPYC).", "pydefect, finite-size charge corrections, 10 runs: 2 s each on 4 vCPUs (Intel Xeon), summing to 20 s.", "Its runs, timed or not, include those on the perfect crystal, and any on an element, but not those behind its hull of competing phases."]}}